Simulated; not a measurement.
{"material": "amorphous Si₆₂Al₂₇Ca₁₁ oxynitride with 37% N", "nominal_atomic_percent": {"Al": 10.88, "Ca": 4.43, "N": 22.09, "O": 37.61, "Si": 24.99}, "how_its_cells_were_made": "The learned potential PET-MAD-S 1.6 cooled 6 melts of about 101 atoms (starting temperature 3600 to 4200 K) at 79 to 93 K/ps, with its pressure corrected to DFT's, to 45% of their starting temperature, and then to 300 K in a few ps. VASP, in r²SCAN+rVV10 without spin, then relaxed each glass's atoms and volume at 0 K. Springs kept the hot anions from pairing. So fast a quench leaves more disorder than a real glass has, and the composition may really crystallise or unmix.", "cell": "Number 4 of 6. One cell's values scatter about the glass's.", "atoms_in_the_cell": {"Al": 11, "Ca": 5, "N": 23, "O": 39, "Si": 26}, "structure": {"method": "A learned potential's quench, last relaxed in r²SCAN+rVV10 by our DFT code.", "cubic_cell_side_angstrom": 10.703, "positions_angstrom": {"Al": [[10.11, 10.61, 3.26], [1.75, 5.67, 0.61], [6.32, 9.52, 8.56], [6.4, 4.57, 7.12], [9.02, 3.67, 6.38], [3.23, 10.51, 9.08], [9.65, 2.87, 9.47], [2.87, 1.19, 5.34], [5.87, 7.13, 4.61], [0.94, 1.07, 0.04], [2.48, 7.51, 7.71]], "Ca": [[7.75, 9.87, 5.43], [2.52, 9.72, 2.8], [5.47, 2.82, 4.42], [5.14, 5.43, 9.75], [10.57, 8.2, 0.5]], "N": [[4.85, 1.64, 0.61], [3.64, 7.42, 6.22], [3.8, 10.3, 5.01], [9.19, 1.05, 9.65], [0.83, 3.42, 3.02], [10.31, 9.7, 7.69], [6.87, 7.89, 9.4], [4.5, 6.38, 3.75], [8.48, 7.58, 7.01], [0.12, 6.1, 3.57], [6.5, 0.69, 4.05], [10.07, 2.88, 5.15], [0.61, 6.99, 7.59], [9.2, 1.58, 2.92], [6.83, 2.74, 2.33], [8.92, 4.37, 2.6], [3.73, 9.56, 10.59], [1.49, 0.28, 9.26], [2.59, 9.42, 7.54], [2.42, 5.54, 2.27], [1.32, 0.93, 6.36], [7.68, 7.15, 4.15], [4.71, 10.04, 2.33]], "O": [[1.95, 7.47, 0.34], [1.08, 5.18, 9.31], [7.64, 0.45, 1.32], [0.67, 2.78, 10.05], [5.21, 9.38, 7.29], [9.51, 1.54, 7.22], [7.66, 10.37, 7.81], [5.05, 3.84, 7.99], [9.81, 4.16, 8.09], [10.45, 8.18, 5.33], [10.44, 0.07, 1.03], [4.02, 2.3, 6.16], [4.65, 4.17, 2.15], [6.84, 8.19, 1.62], [1.06, 0.69, 3.5], [5.82, 8.86, 4.63], [9.11, 5.33, 5.84], [6.45, 4.2, 0.47], [9.02, 7.12, 1.86], [4.26, 1.13, 8.49], [7.28, 3.35, 6.31], [9.76, 0.09, 5.06], [8.8, 3.47, 0.11], [3.12, 2.09, 3.78], [2.04, 1.5, 1.31], [2.9, 4.4, 10.58], [3.55, 7.15, 9.12], [6.15, 10.04, 10.37], [0.31, 8.88, 2.86], [7.11, 5.48, 8.42], [2.29, 5.26, 4.92], [8.59, 9.49, 3.15], [9.35, 6.5, 9.3], [2.13, 7.79, 4.14], [6.46, 6.0, 5.97], [2.58, 3.17, 8.21], [0.02, 5.69, 0.88], [8.66, 9.31, 10.69], [4.37, 6.74, 0.89]], "Si": [[7.92, 6.89, 8.54], [8.92, 0.21, 0.38], [10.17, 8.14, 6.95], [9.85, 3.05, 3.46], [9.84, 5.74, 2.23], [1.8, 2.0, 2.82], [10.46, 1.35, 5.79], [3.9, 9.18, 6.34], [8.09, 6.5, 5.65], [1.21, 10.5, 7.66], [5.23, 10.24, 3.9], [5.47, 2.99, 1.28], [7.1, 8.75, 0.14], [7.86, 3.74, 1.36], [7.53, 1.25, 2.78], [4.06, 5.71, 2.26], [1.45, 4.96, 3.51], [8.02, 8.05, 2.78], [0.51, 7.71, 3.98], [1.9, 3.74, 9.52], [4.84, 10.68, 0.8], [9.14, 0.23, 8.16], [10.52, 5.7, 8.43], [4.04, 2.55, 7.75], [3.48, 7.87, 10.62], [3.16, 6.66, 4.8]]}}, "density": {"method": "The volume that VASP's r²SCAN+rVV10 gave after the learned potential's quench.", "known_error": "It was 4% from the measured density (root mean square) in 45 oxide glasses and dense films.", "g_per_cm3": 2.94}, "thermal_conductivity": {"method": "Calculated by the harmonic theory of Allen and Feldman, in r²SCAN+rVV10 without spin, by our plane-wave PAW DFT code. That relaxed the cell's atoms again at its volume, to 0.003 eV/Å, and found its force constants by perturbation theory, at 500 eV and Γ. They were interpolated to 4×4×4 wavevectors, with the long-ranged forces of the Born charges. A mode's diffusivity sums its couplings to the others by the heat flux, and we gave that sum's delta function a Gaussian's standard deviation of 1.5 meV, which is four spacings of the lower half of the modes. The modes have Bose–Einstein statistics, and the structure is frozen at every temperature. Anharmonicity, the long free paths of sound waves, any electrons' heat and a film's interfaces are left out.", "known_error": "It usually reads low, and it failed its check on films. For about 55 bulk oxide glasses at room temperature, it gave a median 0.8 of the measured value, and 0.65 to 1.1 for eight in ten. About a quarter of those were measured as diffusivities, which we multiplied by our own heat capacities. For 19 oxide and nitride films the median was 0.8 too, but that range was 0.5 to 1.6, and it predicted the changes between one laboratory's films no better than assuming none. In–Zn and In–Ga–Zn oxides read 0.45 to 0.75, and no oxide of Hf or Zr could be checked. Other temperatures are nearly unchecked, and the cold values can be much lower still, as Si₃N₄'s was at 100 K.", "at_300_k_w_per_m_k": 1.15, "along_x_y_and_z_at_300_k_w_per_m_k": [1.14, 1.14, 1.16], "by_temperature_w_per_m_k": {"100 K": 0.468, "150 K": 0.718, "200 K": 0.904, "250 K": 1.04, "300 K": 1.15, "400 K": 1.28, "500 K": 1.37, "600 K": 1.42}}, "dielectric_response": {"method": "Perturbation theory in r²SCAN+rVV10 by our DFT code, on a shifted 2×2×2 mesh, with the ions' part from the harmonic modes at Γ. One soft mode can dominate that part in a cell.", "known_error": "These weren't themselves checked against measurements. In 356 oxide cells both constants were a median 2% above those of a method in VASP, whose static constant erred by about 25% against measured oxides. That one was 1.6 to 1.8 times too high for five of nine films with much La or Zr, and only 0.4 to 0.6 of the four highest measured constants, those of Nb₂O₅, SrTa₂O₆, LaLuO₃ and a bismuth borate.", "electronic_dielectric_constant": 3.16, "static_dielectric_constant": 8.52, "mean_born_charges_e": {"Al": 2.8, "Ca": 2.46, "N": -2.24, "O": -1.9, "Si": 3.18}}, "run_times": ["r²SCAN+rVV10 relaxation, perturbation theory with a field and Allen–Feldman sums in our DFT code (104 atoms): 425 s on 16 vCPUs (AMD EPYC)."]}